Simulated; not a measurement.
{"formula": "HfTiAu6", "space_group": "Pmm2", "property": "electric field gradients and quadrupole couplings", "method": {"name": "r²SCAN", "program": "dft", "known_error": "These runs use the DFT code's usual PAW data, as the ground state did."}, "notes": ["The gradients are for atoms at rest. Vzz is the tensor's principal value of largest size. A coupling is the size of eQVzz/h, for the isotope's tabulated quadrupole moment Q (Stone, IAEA, INDC(NDS)-0833, 2021). A site's number counts its element's sites in the structure's order.", "Spin–orbit coupling is left out, which can move the gradients at and beside Hf and Au. In our tests it moved some heavy elements' by next to nothing, and Bi's in Bi₂Se₃ by over half.", "The gradients are those of the magnetic state, whose order, uneven filling of the orbitals or slight distortion can give a site a gradient or an asymmetry that the structure's symmetry forbids. Where it makes a site's atoms differ, the largest is given. An NQR line leaves out the hyperfine field of that order, which would split it."], "caution": "Some of these results are doubtful; see the notes after them.", "values": {"sites": {"Hf": {"Vzz_1e21_V_per_m2": -0.81, "asymmetry": 0.31, "isotope": "177Hf", "quadrupole_coupling_size_MHz": 66.2, "highest_NQR_line_MHz": 14.0}, "Ti": {"Vzz_1e21_V_per_m2": -1.21, "asymmetry": 0.29, "isotope": "49Ti", "quadrupole_coupling_size_MHz": 7.21, "highest_NQR_line_MHz": 1.53}, "Au1": {"Vzz_1e21_V_per_m2": 5.51, "asymmetry": 0.41, "Vzz_axis": "along a", "isotope": "197Au", "quadrupole_coupling_size_MHz": 72.9, "highest_NQR_line_MHz": 37.5}, "Au2": {"Vzz_1e21_V_per_m2": 11.1, "asymmetry": 0.74, "Vzz_axis": "along a", "isotope": "197Au", "quadrupole_coupling_size_MHz": 147, "highest_NQR_line_MHz": 80.0}, "Au3": {"Vzz_1e21_V_per_m2": 6.07, "asymmetry": 0.09, "Vzz_axis": "at 79° to its shortest bond (to Au)", "isotope": "197Au", "quadrupole_coupling_size_MHz": 80.3, "highest_NQR_line_MHz": 40.2}, "Au4": {"Vzz_1e21_V_per_m2": 4.47, "asymmetry": 0.05, "Vzz_axis": "towards a neighbouring Au", "isotope": "197Au", "quadrupole_coupling_size_MHz": 59.1, "highest_NQR_line_MHz": 29.6}}}, "structure": {"cell": {"a": 4.773, "b": 5.991, "c": 4.884}, "sites": [["Hf", "1a", 0, 0, 0], ["Ti", "1d", 0.5, 0.5, 0.3224], ["Au", "1b", 0, 0.5, 0.0117], ["Au", "1c", 0.5, 0, 0.3212], ["Au", "2g", 0, 0.2553, 0.4982], ["Au", "2h", 0.5, 0.2549, 0.828]], "relaxed_in": "r²SCAN", "starting_structure": "a calculated one from the Open Quantum Materials Database"}, "ground_state": {"method": "r²SCAN", "program": "dft", "energy_above_hull_meV_per_atom": 26, "magnetic_order": "ferromagnetic", "kind_of_order_is_decided_in_this_method": false}, "notes_on_the_results": {"notes": ["By Löwdin's projections in the DFT code, Au1's d orbitals hold 9.63 electrons, and dxy + dx²−y² − (dxz + dyz)/2 − dz² is 0.00, with z along the axis of Vzz; Au2's d orbitals hold 9.62 electrons, and dxy + dx²−y² − (dxz + dyz)/2 − dz² is +0.03, with z along the axis of Vzz; Au3's d orbitals hold 9.62 electrons, and dxy + dx²−y² − (dxz + dyz)/2 − dz² is −0.02, with z along the axis of Vzz. These counts move charge from anions to cations, so they compare only between sites with like neighbours, and to about 0.03 electron. A positive imbalance makes Vzz more positive, but uneven p orbitals, which aren't counted, often outweigh it.", "The gradient at Au1, Au2, Au3 and Au4 is less sure than the known error says. Those of linear gold(I) were 11 to 38% too small, and those of square-planar gold(III) up to 1.9 mm/s off, most of all where the measured one is near zero.", "At Hf and Ti, a coarser mesh of k-points may change the gradient by up to a quarter, or by 0.04 × 10²¹ V/m² where it is small.", "The remaining notes are on the crystal's structure and ground state.", "The magnetic order is undecided, since the lowest states are too close to rank with confidence. DFT often gives a metal weak moments that the real one lacks, so this one's may not be real."]}, "run_times": {"this_property": ["r²SCAN single point with electric field gradients (8 atoms, 2,860 k-points, spin-polarised): 2.0 min on 16 vCPUs (Intel Xeon).", "r²SCAN single point with electric field gradients on a coarser k-mesh as a check (8 atoms, 1,386 k-points, spin-polarised): 2.7 min on 16 vCPUs (Intel Xeon).", "r²SCAN single point (8 atoms, 640 k-points, spin-polarised): 92 s on 16 vCPUs (AMD EPYC).", "Together these used 1.7 vCPU-hours."]}}